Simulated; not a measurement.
{"formula": "Na2Sc2Bi2O", "space_group": "I4/mmm", "property": "electric field gradients and quadrupole couplings", "method": {"name": "r²SCAN", "program": "dft", "known_error": "In our tests on 74 crystals, 83 quadrupole couplings of various elements lay typically 10% from the measured ones, and within 25% four times in five, though small ones can be far off."}, "notes": ["Spin–orbit coupling is left out, which can move the gradients at and beside Bi. In our tests it moved some heavy elements' by next to nothing, and Bi's in Bi₂Se₃ by over half."], "caution": "Some of these results are doubtful; see the notes after them.", "structure": {"cell": {"a": 4.431, "c": 16.661}, "sites": [["Na", "4e", 0, 0, 0.1759], ["Sc", "4c", 0, 0.5, 0], ["Bi", "4e", 0, 0, 0.373], ["O", "2a", 0, 0, 0]], "relaxed_in": "r²SCAN", "starting_structure": "a calculated one from the Alexandria database"}, "values": {"sites": null}, "ground_state": {"method": "r²SCAN", "program": "dft", "energy_above_hull_meV_per_atom": 24, "magnetic_order": "none"}, "notes_on_the_results": {"notes": ["The gradients are for atoms at rest. Vzz is the tensor's principal value of largest size, in 10²¹ V/m², and η its asymmetry. C_Q is the size of eQVzz/h, for ²⁰⁹Bi, which has spin 9/2 and Q = −422 mb (arXiv:2503.19488). None is given as a value, since a gradient at Bi didn't settle.", "The gradient at Bi didn't settle, since its Vzz of about −0.42 changes by 0.12 on a coarser mesh of k-points.", "Vzz at other sites: Na +0.18, Sc −3.20, O −2.32.", "At another element's site that isn't called unsure, a coarser mesh of k-points may change the gradient by up to a quarter, or by 0.04 × 10²¹ V/m² where it is small.", "The remaining notes are on the crystal's structure and ground state.", "The ground state's bands, in r²SCAN, touch or overlap only slightly, and that functional can close a real gap.", "Spin–orbit coupling takes the ground state's density of states at the Fermi level from 0.05 to 0.08 per eV per atom."]}, "run_times": {"this_property": ["r²SCAN single point with electric field gradients (7 atoms, 2,700 k-points, 800 eV cutoff): 32 s on 16 vCPUs (Intel Xeon).", "r²SCAN single point with electric field gradients (7 atoms, 1,125 k-points, 800 eV cutoff): 49 s on 4 vCPUs (Intel Xeon).", "Together these used 12 vCPU-minutes."]}}